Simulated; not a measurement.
{"reaction": "[Ge(OH)₄] + C₇H₆O₃ ⇌ [Ge(C₇H₅O₃)(OH)₃(H₂O)]", "what": "Exchange of hydroxide, oxide or water for C₇H₆O₃, to give Ge(IV) with 1 × salicylate, at a net charge of 0", "ligand": {"name": "salicylate", "as_a_neutral_molecule": "C₇H₆O₃", "SMILES_without_its_movable_protons,_and_with_its_donors_numbered": "[O-:1]c1ccccc1C([O-:2])=[O:3]"}, "about": "An equilibrium in water at 25 °C and infinite dilution, of the sort that decides what wet etches, cleans and polishes dissolve and keep in solution. A complex here has one central atom, and is given in its lowest form found, with whatever number of bound waters that has. Ions and ligands are crossed to fill series, so many of these species would really precipitate, polymerise or react further, or form too slowly to be seen, and none of that is considered.", "series": ["Exchange of hydroxide, oxide or water for C₇H₆O₃, to give M(IV) with 1 × salicylate, at a net charge of 0", "Exchange of hydroxide, oxide or water for L, with a charge of 0, to give Ge(IV) with 1 × L, at a net charge of 0", "Exchange of hydroxide, oxide or water for C₇H₆O₃, to give Ge(IV) with n × salicylate, at a net charge of 0", "Exchange of hydroxide, oxide or water for C₇H₆O₃, to give Ge(IV) with 1 × salicylate, at a net charge of q"], "method": {"solvent": "There are two models of the water, both inside a continuum. The fuller one gives each solute 12 explicit outer waters, beyond any that are bound to its centre. The other has no outer waters. The continuum has no hydrogen bonds, and hydrates small or highly charged ions too weakly, so without outer waters a reaction that neutralises charge is often too favourable by many powers of ten.", "structures": "The learned potential OrbMol-v2, with a cheap continuum and corrections from DFT, searched the number of bound waters, the donors, the protons' places, the shape and the conformation. The lowest forms were then relaxed in B3LYP-D4 by PySCF, in C-PCM water with SMD's radii, with def2-SVP on H to F, def2-TZVP on heavier atoms (less the main groups' f functions), and diffuse functions on N, chalcogens and halogens. They were ranked by their free energy in ωB97M-V, the main method, less 8 kJ/mol for each bound water, which is our estimate of its gain from outer waters. The lowest was given outer waters, as were any close second and any likely form with one or two more bound waters, which may last only among outer ones. The lowest of those was then taken, by that method and the potential's vibrations, or by DFT's own where those were in doubt. It's used in every method. The model with no outer waters uses the form from which that cluster was begun, which needn't be its own lowest. Except under its clusters, a species is described below as it is with no outer waters.", "outer_waters": "The learned potential searched about 250 arrangements of the outer waters on that form, and B3LYP-D4 relaxed the whole of the likeliest cluster in which the solute keeps its protons and ligands. Its vibrations are from one-sided differences of DFT's forces, less the potential's estimate of their anharmonic error. A solute X has the chemical potential of X(H₂O)₁₂, less that of (H₂O)₁₂ at a twelfth of the liquid's concentration. One minimum so stands for the liquid's many arrangements. Bound waters may come off as it relaxes, which leaves more than 12 outer ones, and those further ones are subtracted at water's own chemical potential. The solute's conformation isn't searched again among the waters, so it may keep an inner hydrogen bond that they would really open. A free ligand, or an ion with only water's ligands, usually has the mean of two or three independent searches. Any CCSD(T) value with outer waters is ωB97M-V's, plus what CCSD(T) changes in the reaction without them, in which each proton is for this counted as H₃O⁺ less H₂O. There is none if a species has another form among the waters.", "free_energies": "All methods share the terms for nuclear motion: a rigid rotor with B3LYP-D4's unscaled harmonic vibrations, from differences of its forces, with Grimme's free-rotor entropy for modes under about 100 cm⁻¹. Small imaginary wavenumbers, which waters' nearly free turns often give, count as real. The terms include the spin's multiplicity and the symmetry number, which for a complex and its clusters is that of its donors on the nearest ideal polyhedron, halved if it's chiral and its ligand isn't. A linear complex has the whole molecule's, if that is larger. Other forms, conformers and orbital degeneracy aren't counted. Solutes are at 1 mol/L, and water is the pure liquid.", "energies": "Final energies are single points by PySCF, in the def2-TZVPD basis with density fitting, in SMD's continuum of water at 25 °C, with SMD18's radii for Br and I and at least 2 Å for each metal. Elements past Kr have def2's scalar-relativistic core potentials, and there is no other relativity, no spin–orbit coupling and no counterpoise correction. The second continuum is C-PCM, with 1.2 times the van der Waals radii (1.32 Å for H, and at least 2.4 Å for metals) and no surface tensions. The values in a vacuum are on the same structures. There most ions with two or more negative charges don't bind their last electrons, which only the basis holds in.", "water": "With outer waters, a water molecule's chemical potential is the step from (H₂O)₁₂ to (H₂O)₁₃, by the means of about 16 searches of each. Without them, it's that of one molecule in the continuum, at 55.34 mol/L.", "properties": "Charges, spins and Wiberg's bond orders are of ωB97M-V's orbitals in SMD, in intrinsic atomic orbitals that are built on the free atoms' Hartree–Fock orbitals. The frontier levels are that calculation's too, where the lowest empty one is often a diffuse state, and the dipole is about the centre of mass.", "tests": "Of 464 species that were searched again with twice the starts, 13 came out over 14 kJ/mol lower with outer waters, which is 2.5 powers of ten in a constant, and 13 as much higher. The largest fall was 25 kJ/mol. Of 925 searches of outer waters on ions that had several, 1 ended over 25 kJ/mol above their middle one, or the lower of two. Such a stray is left out, but wouldn't be noticed in a complex with a ligand, which nearly always has only one. In 189 reactions with no outer waters, ωB97M-V/def2-QZVPPD was 2.9 kJ/mol from the main method on average (4.2% of their free energies' mean size). In 189 reactions with no outer waters, ωB97M-V by Psi4 was 0.9 kJ/mol from the main method on average (1.3% of their free energies' mean size).", "runs": "The runs below include those on rival forms, whose warnings needn't apply to the forms that are used."}, "results": [{"model": "with 12 outer waters", "equation": "[Ge(OH)₄] + C₇H₆O₃ ⇌ [Ge(C₇H₅O₃)(OH)₃(H₂O)]", "known_error": "We found too few measured constants of this sort to check it. As a rough guide, this is the check of our binding constants. Against 553 binding constants that were measured, or follow from measured constants, ωB97M-V's values with 12 outer waters were 2.5 powers of ten off on average (50% of their mean size), with a mean error of +1.8.", "scatter": "Independent searches of one solute's outer waters scatter by about 6 kJ/mol, which here is a standard deviation of about 1.3 in the value.", "log₁₀ K of exchange": {"ωB97M-V": -1.6, "PBE0-D3(BJ)": -3.7, "r²SCAN-D4": -2.2}, "agreement": "The 3 methods agree in sign, and span 2.1, or 131% of ωB97M-V's value. They share the structures and the model of the water, whose errors aren't in that spread."}, {"model": "with no outer waters", "equation": "[Ge(OH)₄] + C₇H₆O₃ ⇌ [Ge(C₇H₅O₃)(OH)₃(H₂O)]", "known_error": "We found too few measured constants of this sort to check it. As a rough guide, this is the check of our binding constants. Against 553 binding constants that were measured, or follow from measured constants, ωB97M-V's values with no outer waters were 9.3 powers of ten off on average (185% of their mean size), with a mean error of +9.3.", "log₁₀ K of exchange": {"ωB97M-V": -5.3, "PBE0-D3(BJ)": -5.8, "r²SCAN-D4": -4.6, "LC-ωPBE-D3(BJ)": -6.2}, "agreement": "The 4 methods agree in sign, and span 1.6, or 30% of ωB97M-V's value. They share the structures and the model of the water, whose errors aren't in that spread.", "in_another_continuum": {"ωB97M-V in C-PCM": -5.2}}], "species": [{"species": "[Ge(OH)₄]", "spin": "singlet", "coordination_number": 4, "shape": "tetrahedral", "bonds_to_the_centre": [{"donor": "OH", "B3LYP-D4_lengths_Å": [1.774, 1.774, 1.774, 1.774], "ωB97M-V_bond_orders": [0.78, 0.78, 0.78, 0.78]}], "ωB97M-V_charges_e": {"Ge": 1.8, "OH, on average": -0.45}, "most_positive_proton": {"on": "O", "ωB97M-V_charge_e": 0.421, "B3LYP-D4_bond_length_Å": 0.971}, "ωB97M-V_levels_eV": {"highest filled": -11.522, "lowest empty": 0.445}, "ωB97M-V_dipole_D": 0.01, "B3LYP-D4_symmetric_stretch_of_the_bonds_to_the_centre_cm⁻¹": 674, "symmetry_number": 12, "searched": {"relaxations by the learned potential": 264, "constitutions ranked by DFT": 5}, "its_clusters_with_outer_waters": [{"hydrogen_bonds_given_to_the_outer_waters": 4, "hydrogen_bonds_taken_from_them": 3, "ωB97M-V_charge_on_them_e": 0.18, "B3LYP-D4_bonds_to_the_centre_Å": {"OH": [1.765, 1.769, 1.777, 1.778]}}, {"hydrogen_bonds_given_to_the_outer_waters": 4, "hydrogen_bonds_taken_from_them": 5, "ωB97M-V_charge_on_them_e": 0.08, "B3LYP-D4_bonds_to_the_centre_Å": {"OH": [1.765, 1.768, 1.78, 1.783]}}, {"hydrogen_bonds_given_to_the_outer_waters": 4, "hydrogen_bonds_taken_from_them": 5, "ωB97M-V_charge_on_them_e": 0.08, "B3LYP-D4_bonds_to_the_centre_Å": {"OH": [1.767, 1.77, 1.775, 1.782]}}]}, {"species": "C₇H₆O₃", "spin": "singlet", "the_ligands'_movable_protons_are_on": {"phenolic O": 1, "carboxyl O": 1}, "most_positive_proton": {"on": "O", "ωB97M-V_charge_e": 0.435, "B3LYP-D4_bond_length_Å": 0.976}, "ωB97M-V_most_negative_donor's_charge_e": -0.59, "ωB97M-V_levels_eV": {"highest filled": -8.823, "lowest empty": 0.393}, "ωB97M-V_dipole_D": 3.48, "symmetry_number": 1, "searched": {"relaxations by the learned potential": 176, "constitutions ranked by DFT": 2}, "its_clusters_with_outer_waters": [{"hydrogen_bonds_given_to_the_outer_waters": 1, "hydrogen_bonds_taken_from_them": 3, "ωB97M-V_charge_on_them_e": -0.01}, {"hydrogen_bonds_given_to_the_outer_waters": 1, "hydrogen_bonds_taken_from_them": 3, "ωB97M-V_charge_on_them_e": 0.0}, {"hydrogen_bonds_given_to_the_outer_waters": 1, "hydrogen_bonds_taken_from_them": 4, "ωB97M-V_charge_on_them_e": -0.02}]}, {"species": "[Ge(C₇H₅O₃)(OH)₃(H₂O)]", "spin": "singlet", "coordination_number": 5, "shape": "trigonal bipyramidal", "opposite_each_other": ["H₂O and carboxyl O of C₇H₅O₃"], "bonds_to_the_centre": [{"donor": "carboxyl O of C₇H₅O₃", "B3LYP-D4_lengths_Å": [1.898], "ωB97M-V_bond_orders": [0.52]}, {"donor": "OH", "B3LYP-D4_lengths_Å": [1.775, 1.78, 1.781], "ωB97M-V_bond_orders": [0.78, 0.77, 0.77]}, {"donor": "H₂O", "B3LYP-D4_lengths_Å": [2.17], "ωB97M-V_bond_orders": [0.29]}], "ωB97M-V_charges_e": {"Ge": 1.75, "C₇H₅O₃": -0.55, "OH, on average": -0.47, "H₂O": 0.2}, "the_ligands'_movable_protons_are_on": {"phenolic O": 1}, "most_positive_proton": {"on": "O", "ωB97M-V_charge_e": 0.445, "B3LYP-D4_bond_length_Å": 0.973}, "ωB97M-V_levels_eV": {"highest filled": -8.756, "lowest empty": 0.501}, "ωB97M-V_dipole_D": 10.69, "symmetry_number": 3, "searched": {"relaxations by the learned potential": 220, "constitutions ranked by DFT": 20}, "B3LYP-D4_atoms_Å": "Ge 0.000 0.000 0.000; O -2.633 4.999 0.343; C -2.946 4.457 -0.852; C -3.778 5.188 -1.715; C -4.126 4.666 -2.957; C -3.654 3.407 -3.367; C -2.829 2.681 -2.518; C -2.461 3.185 -1.254; C -1.581 2.413 -0.355; O -1.258 2.860 0.769; O -1.171 1.261 -0.802; H -4.141 6.165 -1.390; H -4.775 5.246 -3.618; H -3.932 3.005 -4.343; H -2.452 1.703 -2.819; O 1.103 0.103 -1.393; O -1.277 -1.241 -0.031; O 0.378 0.843 1.516; O 1.383 -1.460 0.815; H -2.046 4.353 0.813; H 1.910 -0.420 -1.266; H -0.976 -2.093 0.324; H -0.141 1.682 1.511; H 1.420 -2.327 0.374; H 1.255 -1.644 1.762", "its_clusters_with_outer_waters": [{"hydrogen_bonds_given_to_the_outer_waters": 4, "hydrogen_bonds_taken_from_them": 5, "ωB97M-V_charge_on_them_e": 0.11, "B3LYP-D4_bonds_to_the_centre_Å": {"carboxyl O of C₇H₅O₃": [1.923], "OH": [1.773, 1.779, 1.787], "H₂O": [2.101]}}], "the_first_cluster's_B3LYP-D4_atoms_Å": "Ge 0.000 0.000 0.000; O -3.808 3.851 1.292; C -3.388 4.165 0.049; C -3.941 5.294 -0.577; C -3.532 5.650 -1.859; C -2.567 4.893 -2.543; C -2.017 3.775 -1.927; C -2.412 3.391 -0.631; C -1.826 2.201 0.025; O -2.186 1.869 1.177; O -0.932 1.549 -0.653; H -4.690 5.878 -0.039; H -3.971 6.532 -2.334; H -2.251 5.179 -3.548; H -1.266 3.176 -2.443; O 0.885 0.008 -1.552; O -1.512 -0.931 0.107; O 0.841 0.818 1.329; O 1.086 -1.741 0.449; H -3.308 3.034 1.562; H 1.576 -0.671 -1.590; H -1.512 -1.618 0.827; H 0.363 0.849 2.210; H 0.787 -2.529 -0.099; H 1.041 -2.038 1.407; O -1.704 -2.692 2.163; H -1.798 -3.560 1.708; H -0.801 -2.707 2.553; O -0.167 0.889 3.787; H -1.019 0.399 3.719; H 0.486 0.284 4.196; O -2.625 -0.179 3.101; H -2.453 -1.087 2.778; H -2.522 0.391 2.312; O 3.372 0.359 2.306; H 3.726 -0.347 1.721; H 2.504 0.576 1.890; O 0.745 1.786 -3.676; H 0.801 1.153 -2.925; H 1.408 1.474 -4.308; O 2.061 -0.684 4.430; H 2.672 -0.307 3.739; H 2.595 -0.840 5.223; O -1.874 -2.526 -2.142; H -1.843 -1.879 -1.400; H -2.600 -3.146 -1.898; O 0.940 -2.618 2.949; H 1.398 -3.463 3.071; H 1.365 -1.977 3.580; O 3.912 -1.604 0.364; H 4.239 -2.467 0.659; H 2.939 -1.713 0.299; O 0.190 -3.786 -0.981; H 0.805 -4.235 -1.582; H -0.516 -3.369 -1.552; O -3.702 -4.433 -1.245; H -3.090 -4.712 -0.524; H -4.469 -4.053 -0.790; O -1.719 -4.978 0.609; H -1.525 -5.859 0.962; H -0.937 -4.720 0.064"}], "run_times": ["a search by a learned potential (OrbMol-v2, with a cheap continuum), with single points by B3LYP-D4 in C-PCM water in PySCF, 3 runs (3 to 16 atoms): 18 to 310 s each on 8 vCPUs (AMD EPYC, Intel Xeon).", "relaxation of the likeliest forms by B3LYP-D4 in C-PCM water, in PySCF, 3 runs (3 to 12 atoms): 17 to 182 s each on 4 vCPUs (AMD EPYC).", "a search by a learned potential (OrbMol-v2, with a cheap continuum), with single points and forces by B3LYP-D4 in C-PCM water in PySCF (15 atoms): 105 s on 8 vCPUs (AMD EPYC).", "vibrations by B3LYP-D4 in C-PCM water, in PySCF, 2 runs (3 to 9 atoms): 5 to 108 s each on 4 vCPUs (AMD EPYC).", "def2-TZVPD single points in PySCF, in four functionals in SMD water, and in ωB97M-V also in C-PCM and a vacuum, 7 runs (3 to 19 atoms): 11 to 766 s each on 4 vCPUs (AMD EPYC, Intel Xeon).", "a search for forms with more bound waters by a learned potential (OrbMol-v2, with a cheap continuum), with single points by B3LYP-D4 in C-PCM water in PySCF, 2 runs (15 to 28 atoms): 37 to 182 s each on 8 vCPUs (AMD EPYC, Intel Xeon).", "a search of outer waters by a learned potential (OrbMol-v2, with a cheap continuum), 8 runs (45 to 61 atoms): 474 to 1,346 s each on 32 vCPUs (AMD EPYC, Intel Xeon).", "relaxation with outer waters by B3LYP-D4 in C-PCM water, in PySCF, 7 runs (45 to 58 atoms): 455 to 1,216 s each on 16 vCPUs (AMD EPYC).", "vibrations with outer waters by B3LYP-D4 in C-PCM water, in PySCF, 12 runs (45 to 61 atoms): 1,557 to 2,974 s each on 32 vCPUs (AMD EPYC, Intel Xeon).", "def2-TZVPD single points in PySCF, in three functionals in SMD water, 6 runs (45 to 52 atoms): 527 to 1,460 s each on 16 vCPUs (AMD EPYC, Intel Xeon).", "relaxation of the likeliest forms by B3LYP-D4 in C-PCM water, in PySCF (16 atoms): 195 s on 8 vCPUs (AMD EPYC).", "vibrations by B3LYP-D4 in C-PCM water, in PySCF, 4 runs (16 to 25 atoms): 162 to 1,114 s each on 16 vCPUs (AMD EPYC, Intel Xeon).", "a search by a learned potential (OrbMol-v2, with a cheap continuum), with single points and forces by B3LYP-D4 in C-PCM water in PySCF (28 atoms): 1,065 s on 16 vCPUs (AMD EPYC).", "relaxation of the likeliest forms by B3LYP-D4 in C-PCM water, in PySCF (28 atoms): 749 s on 16 vCPUs (AMD EPYC).", "def2-TZVPD single points in PySCF, in four functionals in SMD water, and in ωB97M-V also in C-PCM and a vacuum, 3 runs (22 to 25 atoms): 499 to 803 s each on 8 vCPUs (AMD EPYC).", "def2-TZVPD single points in PySCF, in three functionals in SMD water, 2 runs (58 to 61 atoms): 1,384 to 1,566 s each on 32 vCPUs (AMD EPYC).", "relaxation with outer waters by B3LYP-D4 in C-PCM water, in PySCF (61 atoms): 859 s on 32 vCPUs (AMD EPYC)."]}